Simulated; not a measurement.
{"formula": "IrZn4", "space_group": "Im-3m", "property": "plasma frequency and Fermi velocity", "method": {"name": "r²SCAN", "program": "The DFT code and BoltzTraP2 26.3.1", "known_error": "In our tests on 28 metals, its plasma frequencies missed the measured ones by 13% in the median and were mostly too high, most of all in the magnets Fe and FeSn, at 1.7 and 2.6 times the measured."}, "notes": ["BoltzTraP2 interpolated the bands from 84 irreducible k-points. The sums over the Fermi surface are at 300 K, without spin–orbit coupling. The plasma frequency is Drude's, unscreened. All electrons are taken to have one mean free path λ, which isn't calculated. Correlations that make electrons heavier are left out."], "caution": "The crystal's structure or ground state is in some doubt; see the notes after the results.", "values": {"plasma_frequency_eV": 4.37, "rms_fermi_velocity_1e5_m_per_s": 5.27, "resistivity_times_mean_free_path_1e-16_ohm_m2": 14.2}, "structure": {"cell": {"a": 5.709}, "sites": [["Ir", "2a", 0, 0, 0], ["Zn", "8c", 0.25, 0.25, 0.25]], "relaxed_in": "r²SCAN", "starting_structure": "a calculated one from the Alexandria database"}, "ground_state": {"method": "r²SCAN", "program": "dft", "energy_above_hull_meV_per_atom": 102, "magnetic_order": "none"}, "notes_on_the_results": {"notes": ["On their own k-mesh, these sums have 0.49 states per eV and atom at the Fermi level.", "The remaining notes are on the crystal's structure and ground state.", "The crystal lies 102 meV per atom above another structure of this formula, one built by analogy with a form of LiZn₄, in space group C2/c."]}, "run_times": {"this_property": ["r²SCAN single point with band energies, 3 runs (5 atoms, 8×8×8 k-mesh): from 6 s (bands at 47 k-points) to 18 s (bands at 320 k-points) on 4 vCPUs (Intel Xeon), summing to 35 s.", "BoltzTraP2, band interpolation and Boltzmann transport, 2 runs (5 atoms, 3 bands): 6 s (47 irreducible k-points) and 6 s (84 irreducible k-points) on 4 vCPUs (AMD EPYC).", "Together these used 3.1 vCPU-minutes."]}}